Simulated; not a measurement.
{"formula": "ZrTi2Ni4As4", "space_group": "Pm", "property": "orbital make-up of the electronic states", "method": {"name": "r²SCAN, with Löwdin's projections of the states", "program": "our DFT code", "known_error": "In our tests on 61 crystals, our DFT code and VASP agreed within 0.05 eV on a centre and 1 point on a share nine times in ten, but another choice of orbitals often changes a share by 10 to 60% of itself, and typically moves a centre by 0.1 eV, or by 0.3 for an early metal's d and 0.7 for a metal's p."}, "notes": ["Our DFT code projects the states on free atoms' orbitals, made orthogonal by Löwdin's method, and our own script averages over energy, so counts and shares are approximate.", "A shell's centre is the mean energy of the middle 80% of its filled states, over all its element's atoms, and its marks are the means around their 10% and 90% points. Its count includes its share of the bonds, so a formally empty shell has one too.", "Energies are from the Fermi level, and states are counted down to −12 eV, or −17 for Zr 4d, Ti 3d, As 4s and As 4p. A shell may have gaps between its marks, so its centre is a mean and needn't be a level. Weight in a distant band can pull a mark far out, and the centre too.", "Densities of states are of both spins, and are converged to about 5%, except beside narrow peaks and in dips. Those at the Fermi level are averaged over about 0.1 eV, so beside a steep edge they take in its tail.", "The rest of the states lies in shells that aren't named, such as most elements' outer s, or in no orbital, as between the atoms. Most metals' empty p shells aren't projected on, so their neighbours' counts and shares take in part of that weight."], "values": {"filled_shells": {"Zr 4d": {"electrons_per_atom": 3.2, "centre_eV": -3.18, "lower_mark_eV": null, "upper_mark_eV": -0.8}, "Ti 3d": {"electrons_per_atom": 3.0, "centre_eV": -2.35, "lower_mark_eV": -6.3, "upper_mark_eV": -0.6}, "Ni 3d": {"electrons_per_atom": 8.9, "centre_eV": -2.37, "lower_mark_eV": -4.2, "upper_mark_eV": -1.1}, "As 4s": {"electrons_per_atom": 1.6, "centre_eV": -12.29, "lower_mark_eV": -13.2, "upper_mark_eV": -8.7}, "As 4p": {"electrons_per_atom": 3.9, "centre_eV": -4.5, "lower_mark_eV": -6.5, "upper_mark_eV": -1.6}}, "states_at_the_fermi_level_per_eV_per_atom": 0.21, "mean_states_per_eV_per_atom_in_ranges_from_the_fermi_level": {"−1.5 to 0 eV": 0.67, "−0.3 to 0 eV": 0.17, "0 to 0.3 eV": 0.59, "0 to 1.5 eV": 0.7}, "shares_at_the_fermi_level_percent": {"Ti 3d": 40, "Ni 3d": 33, "As 4p": 12, "Zr 4d": 11, "As 4s": 1, "the rest": 4}, "states_at_the_fermi_level_per_eV_per_atom_of_its_element": {"Zr 4d": 0.26, "Ti 3d": 0.47, "Ni 3d": 0.19, "As 4s": 0.006, "As 4p": 0.069}}, "structure": {"cell": {"a": 6.22, "b": 3.734, "c": 7.109, "beta": 89.92}, "sites": [["Zr", "1a", 0, 0, 0], ["Ti", "1b", 0.0596, 0.5, 0.3778], ["Ti", "1b", 0.5481, 0.5, 0.504], ["Ni", "1a", 0.3826, 0, 0.2506], ["Ni", "1a", 0.8928, 0, 0.6283], ["Ni", "1b", 0.1497, 0.5, 0.7438], ["Ni", "1b", 0.6725, 0.5, 0.131], ["As", "1a", 0.2766, 0, 0.5785], ["As", "1a", 0.7647, 0, 0.3203], ["As", "1b", 0.3024, 0.5, 0.0635], ["As", "1b", 0.7534, 0.5, 0.8044]], "relaxed_in": "r²SCAN", "starting_structure": "a calculated one from the Open Quantum Materials Database"}, "ground_state": {"method": "r²SCAN", "program": "our DFT code", "energy_above_hull_meV_per_atom": 14, "magnetic_order": "none"}, "notes_on_the_results": {"notes": ["Part of Zr 4d lies far down, among the s bands, which pull its lower mark down to −8.1 eV, so that isn't given as a value.", "Within 1.5 eV of the Fermi level the density of states, per eV and atom and averaged over about 0.1 eV, is highest (1.06) at −0.65 eV. Within 1.5 eV of the Fermi level it is lowest (0.16) at −0.10 eV."]}, "run_times": {"this_property": ["Our DFT code, r²SCAN single point with density of states (11 atoms, 300 k-points, 1,980-point k-mesh for the density of states): 80 s on 16 vCPUs (AMD EPYC)."]}}